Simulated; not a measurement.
{"formula": "YbPdGa", "space_group": "Pnma", "property": "electric field gradients and quadrupole couplings", "method": {"name": "r²SCAN", "program": "our DFT code", "known_error": "In our tests on 74 crystals, 83 quadrupole couplings of various elements lay typically 10% from the measured ones, and within 25% four times in five, though small ones can be far off."}, "notes": ["The gradients are for atoms at rest. Vzz is the tensor's principal value of largest size. A coupling is the size of eQVzz/h, for the isotope's tabulated quadrupole moment Q (Stone, IAEA, INDC(NDS)-0833, 2021).", "Spin–orbit coupling is left out, which can move the gradients at and beside Yb. In our tests it moved some heavy elements' by next to nothing, and Bi's in Bi₂Se₃ by over half.", "The gradient at Pd is what is left of large parts that cancel. In our repeats of gradients over 0.3 × 10²¹ V/m² that passed our other checks, our DFT code's and VASP's sizes differed by over a quarter at 3 of 36 sites of Pd and 12 of 55 of Pt.", "The remaining notes are on the crystal's structure and ground state.", "r²SCAN binds trivalent Yb too weakly, by about 0.6 eV for each Yb atom beyond its usual error, and divalent YbCl₂ by 0.4, in our tests against measurement. It also puts Yb's filled 4f levels too high, which narrows the gap of a compound of divalent Yb or closes it."], "caution": "Some of these results are doubtful; see the notes after them.", "values": {"sites": {"Yb": {"Vzz_1e21_V_per_m2": null}, "Pd": {"Vzz_1e21_V_per_m2": 8.86, "asymmetry": 0.08, "isotope": "105Pd", "quadrupole_coupling_size_MHz": 141, "highest_NQR_line_MHz": 42.4}, "Ga": {"Vzz_1e21_V_per_m2": 5.08, "asymmetry": 0.57, "Vzz_axis": "at 63° to its shortest bond (to Pd)", "isotope": "69Ga", "quadrupole_coupling_size_MHz": 21.0, "highest_NQR_line_MHz": 11.1}}}, "structure": {"cell": {"a": 6.927, "b": 4.399, "c": 7.635}, "sites": [["Yb", "4c", 0.0178, 0.25, 0.192], ["Pd", "4c", 0.2858, 0.25, 0.8955], ["Ga", "4c", 0.1676, 0.25, 0.5733]], "relaxed_in": "r²SCAN", "starting_structure": "a calculated one from the Materials Project"}, "ground_state": {"method": "r²SCAN", "program": "our DFT code", "energy_above_hull_meV_per_atom": 0, "magnetic_order": "none"}, "notes_on_the_results": {"notes": ["In 10²¹ V/m², Vzz comes out as +5.37 (asymmetry 0.21) at Yb. That isn't given as a value, since the f shell may be partly filled, and this calculation can't be relied on for which of its orbitals are filled.", "By Löwdin's projections, Ga's p orbital along the axis of Vzz holds 0.67 electrons, and the two across it 0.76 each on average. These counts move charge from anions to cations, so they compare only between sites with like neighbours, and to about 0.03 electron. In our tests an imbalance of under 0.2 electron followed the gradient poorly.", "At Pd, a coarser mesh of k-points may change the gradient by up to a quarter, or by 0.04 × 10²¹ V/m² where it is small.", "The remaining notes are on the crystal's structure and ground state.", "Learned potentials relaxed some other structures of this formula and put them higher, and DFT didn't calculate them, so one may still be lower.", "Spin–orbit coupling takes the ground state's density of states at the Fermi level from 0.94 to 1.65 per eV per atom. So large a change may come from a sharp peak, and is then unreliable."]}, "run_times": {"this_property": ["Our DFT code, r²SCAN single point with electric field gradients, 2 runs (12 atoms): 25 s (400 k-points) and 37 s (840 k-points) on 16 vCPUs (AMD EPYC).", "Our DFT code, r²SCAN single point (12 atoms, 400 k-points): 30 s on 16 vCPUs (AMD EPYC).", "Together these used 25 vCPU-minutes."]}}